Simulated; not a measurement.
{"formula": "CaZn2IrO6", "space_group": "C2/c", "property": "orbital make-up of the electronic states", "method": {"name": "r²SCAN, with Löwdin's projections of the states", "program": "our DFT code", "known_error": "In our tests on 61 crystals, our DFT code and VASP agreed within 0.05 eV on a centre and 1 point on a share nine times in ten, but another choice of orbitals often changes a share by 10 to 60% of itself, and typically moves a centre by 0.1 eV, or by 0.3 for an early metal's d and 0.7 for a metal's p."}, "notes": ["Our DFT code projects the states on free atoms' orbitals, made orthogonal by Löwdin's method, and our own script averages over energy, so counts and shares are approximate.", "A shell's centre is the mean energy of the middle 80% of its filled states, over all its element's atoms, and its marks are the means around their 10% and 90% points. Its count includes its share of the bonds, so a formally empty shell has one too.", "What a shell has below the lowest energy that is counted, as in the 2s bands of N, O and F, is left out, so its count can be short.", "In our tests against measurement (in arXiv:1505.05245 and arXiv:2007.11150), r²SCAN put the d states of Zn and Cd 1.6 to 3.2 eV too high.", "Energies are from the valence-band top, and states are counted down to −12 eV, or −17 for Zn 3d. A shell may have gaps between its marks, so its centre is a mean and needn't be a level. Weight in a distant band can pull a mark far out, and the centre too.", "The shares of the highest filled and the lowest empty state are means over any states that are degenerate with them. Those within 0.3 eV can differ, since a flatter band nearby can outweigh that state.", "The rest of the states lies in shells that aren't named, such as most elements' outer s, or in no orbital, as between the atoms. Most metals' empty p shells aren't projected on, so their neighbours' counts and shares take in part of that weight.", "The empty d shell of Ca is projected on for the shares, and not for the counts.", "The d shell of Ca is wide enough to take in part of the neighbours' states, so its weight in the filled states can be too high.", "These states are calculated without spin–orbit coupling, which would split Ir 5d.", "The remaining notes are on the crystal's structure and ground state.", "The magnetic orders were compared without spin–orbit coupling, which is strong on Ir, and can change which is lowest.", "r²SCAN can choose the wrong magnetic order, or give one to a crystal that really has none."], "caution": "The crystal's structure or ground state is in some doubt; see the notes after the results.", "structure": {"cell": {"a": 9.416, "b": 9.428, "c": 5.55, "beta": 96.28}, "sites": [["Ca", "4e", 0, 0.0906, 0.25], ["Zn", "8f", 0.1778, 0.4075, 0.3015], ["Ir", "4e", 0, 0.7277, 0.25], ["O", "8f", 0.1039, 0.2707, 0.0624], ["O", "8f", 0.1164, 0.1156, 0.6375], ["O", "8f", 0.1275, 0.4122, 0.6369]], "relaxed_in": "r²SCAN", "starting_structure": "a calculated one from the Alexandria database"}, "values": {"filled_shells": {"Zn 3d": {"electrons_per_atom": 9.9, "centre_eV": -5.29, "lower_mark_eV": -6.5, "upper_mark_eV": -3.1}, "Ir 5d": {"electrons_per_atom": 6.1, "centre_eV": -5.07, "lower_mark_eV": -7.3, "upper_mark_eV": -0.6}, "O 2p": {"electrons_per_atom": 5.1, "centre_eV": -3.35, "lower_mark_eV": -6.8, "upper_mark_eV": -1.1}}, "shares_within_0.3_eV_of_the_valence_band_top_percent": {"O 2p": 61, "Ir 5d": 33, "Zn 3d": 3, "Ca 3d": 1, "the rest": 3}, "shares_within_0.3_eV_of_the_conduction_band_bottom_percent": {"Ir 5d": 48, "O 2p": 44, "Zn 3d": 2, "Ca 3d": 1, "the rest": 5}, "shares_of_the_highest_filled_state_percent": {"O 2p": 63, "Ir 5d": 32, "Zn 3d": 3, "Ca 3d": 1, "the rest": 2}, "shares_of_the_lowest_empty_state_percent": {"Ir 5d": 52, "O 2p": 41, "Ca 3d": 1, "Zn 3d": 1, "the rest": 6}}, "ground_state": {"method": "r²SCAN", "program": "our DFT code", "energy_above_hull_meV_per_atom": 56, "magnetic_order": "antiferromagnetic"}, "notes_on_the_results": {"notes": ["The remaining notes are on the crystal's structure and ground state.", "Without a U, the gap in r²SCAN of a compound with moments on an open d shell can be several times too narrow."]}, "run_times": {"this_property": ["Our DFT code, r²SCAN single point with density of states, 2 runs (20 atoms, 150 k-points, 810-point k-mesh for the density of states, spin-polarised): 2.9 to 3.0 min each on 16 vCPUs (AMD EPYC).", "Of these, the runs added for the analysis of the shells (methods run: r²SCAN) used 47 vCPU-minutes.", "Of these, the runs added for the analysis of the band edges (methods run: r²SCAN) used 48 vCPU-minutes.", "A calculation may also rest on runs that weren't added for it."]}}